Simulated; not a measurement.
{"formula": "BaAg3In2", "space_group": "P6/mmm", "property": "Bader charges", "method": {"name": "r²SCAN, with Bader's analysis of the density", "program": "our DFT code", "known_error": "In our tests on over 100 crystals, our DFT code's and VASP's mean charges of an element differed by 0.01 e in the median, and by about 0.3 e at most, in perchlorates, where our DFT code's match a calculation with all the electrons."}, "notes": ["A Bader charge is not an oxidation state: in a salt it's usually smaller, and in an alloy it also counts how the atoms share the space.", "Our own script averages the atoms' charges, and gives any maximum of the density on a bond between two like atoms of a non-metal or metalloid to those atoms.", "Electrons between the atoms, as in an electride, count as an atom's unless the density has a maximum there."], "values": {"mean_charges_e": {"Ba": 1.23, "Ag": -0.45, "In": 0.07}, "mean_basin_volumes_Å3": {"Ba": 28.6, "Ag": 24.6, "In": 23.2}}, "structure": {"cell": {"a": 6.107, "c": 4.607}, "sites": [["Ba", "1a", 0, 0, 0], ["Ag", "3g", 0.5, 0, 0.5], ["In", "2c", "1/3", "2/3", 0]], "relaxed_in": "r²SCAN", "starting_structure": "a calculated one from the Alexandria database"}, "ground_state": {"method": "r²SCAN", "program": "our DFT code", "energy_above_hull_meV_per_atom": 80, "magnetic_order": "none"}, "notes_on_the_results": {"notes": ["The remaining notes are on the crystal's structure and ground state.", "Another structure of this formula, one from Alexandria in space group Cmcm, lies 29 meV per atom below the crystal."]}, "run_times": {"this_property": ["Our DFT code, r²SCAN single point with Bader charges (6 atoms, 704 k-points): 20 s on 4 vCPUs (Intel Xeon)."]}}